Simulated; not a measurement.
{"formula": "Ba2MgAg", "space_group": "Amm2", "property": "magnetic ground state among collinear orders", "method": {"name": "r²SCAN", "program": "dft", "known_error": "On metals with no moment on V to Ni or in an f shell in our tests, it told rightly whether a magnet has a net moment or is an antiferromagnet in 4 of 7, gave moments to 7 of 18 that have no magnetic order, and made weak magnets' moments several times too large. Its competing phases and elements may have used any of our builds. Put on one zero, their energies agreed within 0.13 meV per atom in nine of ten, but about one magnetic run in fifty ended in another state."}, "notes": ["The moments are spins alone, and a site's is that within a sphere whose radius is about 0.4 of its atom's shortest bond.", "A label such as Ba2 counts that element's sites, in the structure's order."], "caution": "Some of these results are doubtful; see the notes after them.", "values": {"magnetic_order": "ferromagnetic", "kind_of_order_is_decided_in_this_method": false, "net_moment_μB_per_formula_unit": 0.13, "magnetisation_T": 0.009, "site_moments_μB": {"Ba2": 0.04}, "spin_polarisation_at_fermi_level_percent": -2, "list_of_orders": [{"order": "parallel spins", "energy_meV_per_magnetic_atom": -8.5}, {"order": "no moments", "energy_meV_per_magnetic_atom": 0}]}, "structure": {"cell": {"a": 4.958, "b": 5.061, "c": 13.001}, "sites": [["Ba", "2a", 0, 0, 0], ["Ba", "2b", 0.5, 0, 0.2866], ["Mg", "2a", 0, 0, 0.7004], ["Ag", "2b", 0.5, 0, 0.5876]], "relaxed_in": "r²SCAN", "starting_structure": "a calculated one from the Alexandria database"}, "ground_state": {"method": "r²SCAN", "program": "dft", "energy_above_hull_meV_per_atom": 47}, "notes_on_the_results": {"notes": ["By their coarse meshes of k-points, the list's energies can be several meV off.", "The polarisation is averaged over about 0.1 eV, and is negative since it favours the minority spin.", "The magnetic order is undecided, since a rougher run with opposed spins, which are slight within the atomic spheres, ended near or below parallel spins and wasn't followed up. The values are for the lowest of the other states. DFT often gives a metal weak moments that the real one lacks, so this one's may not be real.", "No state is clearly lower than this one, of those found from seven collinear starts. The list's distances and energies, per magnetic atom, are from rougher runs with fewer k-points, on the structure relaxed from parallel spins. With the two compared states relaxed and with the full k-points, the best other state lies 8.3 meV per magnetic atom higher. One rougher run, whose opposed spins are slight within the atomic spheres, ended 3.0 meV per magnetic atom above parallel spins, and isn't counted among the other states. So parallel spins may lead by less or not at all. The atoms that count as magnetic here are half of the Ba."]}}